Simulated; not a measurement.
{"formula": "Ti4NbPt5", "space_group": "P4/mmm", "property": "Bader charges", "method": {"name": "r²SCAN, with Bader's analysis of the density", "program": "our DFT code", "known_error": "In our tests on over 100 crystals, our DFT code's and VASP's mean charges of an element differed by 0.01 e in the median, and by about 0.3 e at most, in perchlorates, where our DFT code's match a calculation with all the electrons."}, "notes": ["Sites are numbered by element in the order of the structure's list, and are given only where an element's atoms differ by 0.05 e or more.", "A Bader charge is not an oxidation state: in a salt it's usually smaller, and in an alloy it also counts how the atoms share the space.", "Our own script averages the atoms' charges, and gives any maximum of the density on a bond between two like atoms of a non-metal or metalloid to those atoms.", "Electrons between the atoms, as in an electride, count as an atom's unless the density has a maximum there.", "The values leave out spin–orbit coupling.", "The remaining notes are on the crystal's structure and ground state.", "r²SCAN can give a metal moments that are too large, or that the real one lacks, and can choose the wrong order."], "caution": "The crystal's structure or ground state is in some doubt; see the notes after the results.", "values": {"mean_charges_e": {"Ti": 1.41, "Nb": 1.12, "Pt": -1.35}, "charges_of_unlike_sites_e": {"Pt1": -1.4, "Pt2": -1.27, "Pt3": -1.4}, "mean_basin_volumes_Å3": {"Ti": 9.8, "Nb": 13.3, "Pt": 20.5}}, "structure": {"cell": {"a": 2.812, "c": 19.628}, "sites": [["Ti", "2g", 0, 0, 0.2032], ["Ti", "2g", 0, 0, 0.4011], ["Nb", "1a", 0, 0, 0], ["Pt", "1d", 0.5, 0.5, 0.5], ["Pt", "2h", 0.5, 0.5, 0.1046], ["Pt", "2h", 0.5, 0.5, 0.3026]], "relaxed_in": "r²SCAN", "starting_structure": "a calculated one from the Alexandria database"}, "ground_state": {"method": "r²SCAN", "program": "our DFT code", "energy_above_hull_meV_per_atom": 14, "magnetic_order": "antiferromagnetic", "kind_of_order_is_decided_in_this_method": false}, "notes_on_the_results": {"notes": ["The remaining notes are on the crystal's structure and ground state.", "The magnetic order is undecided, since the lowest states are too close to rank with confidence."]}, "run_times": {"this_property": ["Our DFT code, r²SCAN single point with Bader charges (10 atoms, 1,024 k-points, spin-polarised): 79 s on 16 vCPUs (AMD EPYC)."]}}